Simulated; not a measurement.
{"formula": "MgCd4Te5", "space_group": "I-4m2", "property": "point defect", "of": {"defect": "interstitial Cd"}, "method": {"name": "HSE06 supercell at one k-point, with the atoms held where r²SCAN+rVV10 left them after a search in PBEsol, and corrected for its size", "program": "VASP 6.6.1, with our DFT code for the band gap and the permittivities, and pydefect 0.10.1 for the correction", "known_error": "This sort of defect wasn't checked systematically, but donors' levels deeper than 0.1 eV were 0.3 eV from measured ones on average, and anion vacancies' 0.5 eV."}, "notes": ["Charges from +2 to 0 were calculated, in a supercell of 50 atoms whose images lie 10.3 Å apart. There, at one mean-value k-point, away from Γ, VASP relaxed seven defect structures with PBEsol, and then, with r²SCAN+rVV10, the best at each charge that the defect held. A relaxation stops, often at its first step in the second functional, once it is predicted to gain under 4 meV more in the first or 8 meV in the second, and that gain is counted. One that runs out of steps may have up to 50 meV left. The size correction (after Kumagai and Oba) uses a static permittivity of 9.6 to 9.7 by axis.", "Each charge's spin was chosen at a k-point that splits degenerate levels, and in PBEsol unless another came close there, so a higher one may be the true one. Only its likeliest places were calculated, so a lower one may have been missed. Only the nearest neighbours are listed, so longer bonds may be left out.", "The remaining notes are on the crystal's structure and ground state.", "The gap in r²SCAN+rVV10 is typically 20 to 30% too narrow, by our tests.", "With spin–orbit coupling a gap in r²SCAN+rVV10 is usually too narrow, so it needn't be nearer the real one than the gap without."], "caution": "Some of these results are doubtful; see the notes after them.", "values": {"host_band_gap_eV": 1.86, "stable_charges": [2, 1, 0], "further_charges_may_be_stable": true, "transition_levels": [{"charges": "+2/+1", "above_valence_band_eV": 1.55, "below_conduction_band_eV": 0.31}, {"charges": "+1/0", "above_valence_band_eV": 1.71, "below_conduction_band_eV": 0.15}]}, "structure": {"cell": {"a": 4.602, "c": 32.477}, "sites": [["Mg", "2a", 0, 0, 0], ["Cd", "4e", 0, 0, 0.1997], ["Cd", "4e", 0, 0, 0.4009], ["Te", "2c", 0, 0.5, 0.25], ["Te", "4f", 0, 0.5, 0.0484], ["Te", "4f", 0, 0.5, 0.6494]], "relaxed_in": "r²SCAN+rVV10", "starting_structure": "a calculated one, made by putting other elements into a structure from the Materials Project or the Crystallography Open Database and relaxing it with the learned potential PET-OMat"}, "ground_state": {"method": "r²SCAN+rVV10", "program": "our DFT code", "energy_above_hull_meV_per_atom": 1, "magnetic_order": "none"}, "notes_on_the_results": {"notes": ["VASP then ran HSE06 on three of the defect's structures and on the perfect cell, with the atoms held. Those are the states that were stable in r²SCAN or might become so, and the hybrid hasn't tested any other charge. The valence-band top is the perfect cell's highest level, moved by r²SCAN's step from its k-point to the true top, and the gap of 1.9 eV is HSE06's by our DFT code. These values leave out spin–orbit coupling, which narrows the ground state's gap by 0.25 eV.", "As the Fermi level rises through the gap, the defect's charge goes from +2 to +1, then 0. (+2/+1) lies 1.55 eV above the valence-band top and 0.31 eV below the conduction-band bottom. (+1/0) lies 1.71 eV above the valence-band top and 0.15 eV below the conduction-band bottom. No negative state was found to be stable in the gap.", "Counting from the valence-band top, the study from r²SCAN+rVV10's energies, in the same gap, has (+2/+1) at 1.44 eV; (+1/0) at 1.61 eV.", "At a charge of +2, it has 4 Te at 2.84 Å, 4 Mg at 3.33 to 3.36 Å and 2 Cd at 3.35 to 3.38 Å. At a charge of +1, with one unpaired electron and 34% of the atoms' spin on one Cd, it has 4 Te at 2.93 Å, 4 Mg at 3.27 to 3.30 Å and 2 Cd at 3.30 Å. At a charge of 0, it has 4 Te at 3.04 Å, 4 Mg at 3.17 to 3.22 Å and 2 Cd at 3.21 Å.", "No run was made at a negative charge, since the search stops where PBEsol shows no level of the defect's own for more electrons, so such a state isn't ruled out.", "The charge +1 is stable by only 0.08 eV, which is within this method's error, so it may not be stable at all."]}, "run_times": {"this_property": ["Our DFT code, r²SCAN single point, 2 runs (10 atoms): 7 s (25 k-points) and 15 s (128 k-points) on 4 vCPUs (Intel Xeon Platinum 8488C).", "Our DFT code, r²SCAN single point with band energies, 3 runs (10 atoms): from 10 s (25 k-points, bands at 3 k-points) to 24 s (25 k-points, bands at 49 k-points) on 4 vCPUs, summing to 45 s.", "Our DFT code, HSE06 single point (10 atoms, 25 k-points): 37 s on 16 vCPUs (AMD EPYC).", "Our DFT code, r²SCAN DFPT Γ-point phonons, permittivity and Born charges with their ground state (10 atoms, 49 k-points, 200-point k-mesh for the density and further k-points of its own for the field's response): 3.2 min on 4 vCPUs (AMD EPYC 9R45).", "pydefect, finite-size charge corrections, 9 runs: 2 to 3 s each on 4 vCPUs, summing to 19 s.", "Its runs, timed or not, include those on the perfect crystal, and the semilocal search for the defect's structures."]}}